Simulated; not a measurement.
{"formula": "K2SiF6", "space_group": "Fm-3m", "property": "electronic permittivity and Born charges", "method": {"name": "HSE06 perturbation theory, with the ions held, on the structure from r²SCAN", "program": "dft", "known_error": "In our tests of HSE06 on 19 crystals without moments, the electronic permittivity was typically 2% from the measured one, and at worst 35% too low."}, "notes": ["The indices and the reflectance, at normal incidence, hold well below the gap and above the vibrations, and the polarisability is by Clausius and Mossotti's relation.", "Tensors have x along a and y in the plane of a and b, and a Born tensor is that of the atom at its site's listed position, with a row for each direction of the field.", "The structure's stability wasn't tested in HSE06.", "The remaining notes are on the crystal's structure and ground state.", "The gap of a halide in r²SCAN is typically 25 to 35% too narrow, by our tests."], "structure": {"cell": {"a": 8.041}, "sites": [["K", "8c", 0.25, 0.25, 0.25], ["Si", "4a", 0, 0, 0], ["F", "24e", 0.2109, 0, 0]], "relaxed_in": "r²SCAN", "starting_structure": "a measured one from the Crystallography Open Database"}, "values": {"electronic_permittivity": 1.83, "refractive_index": 1.35, "principal_refractive_indices": [1.354, 1.354, 1.354], "birefringence": 0.0, "reflectance_below_the_gap": 0.023, "electronic_polarisability_Å3_per_formula_unit": 6.75, "electronic_permittivity_tensor": [[1.83, 0, 0], [0, 1.83, 0], [0, 0, 1.83]], "born_charges_e": [{"site": "K", "mean": 1.18}, {"site": "Si", "mean": 3.22}, {"site": "F", "mean": -0.93, "tensor": [[-1.17, 0, 0], [0, -0.81, 0], [0, 0, -0.81]]}]}, "measured": ["The measured refractive index is 1.34, for visible light (assessed by Fleischer et al., U.S. Geological Survey Bulletin 1627, 1984).", "An index that is measured with visible or near-infrared light lies above its long-wavelength limit, and the more so the nearer the light is to the gap.", "Measured: refractive index 1.3391 (I1_1 type, at 589 nm).", "Measured: refractive index 1.34 (hieratite, at 589 nm)."], "ground_state": {"method": "r²SCAN", "program": "dft", "energy_above_hull_meV_per_atom": 0, "magnetic_order": "none"}, "run_times": {"this_property": ["HSE06 single point (9 atoms, 3×3×3 k-mesh): 6 s on 16 vCPUs (Intel Xeon).", "HSE06 DFPT permittivity and Born charges with their ground state (9 atoms, 3×3×3 k-mesh, further k-points of its own for the field's response): 18 s on 16 vCPUs (Intel Xeon).", "Together these used 6.4 vCPU-minutes."]}}